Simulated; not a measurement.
{"material": "amorphous Hf₄₀Sc₃₄Zr₂₆ oxynitride with 29% N", "family": "amorphous high-κ oxides", "design": {"base": "Zr", "second": "Sc", "second_percent": 34, "third": "Hf", "third_percent": 40, "fourth": null, "fourth_percent": 0, "nitrogen": 29}, "nominal_atomic_percent": {"Hf": 15.39, "N": 17.84, "O": 43.67, "Sc": 13.09, "Zr": 10.01}, "method": "The learned potential PET-MAD-S 1.6 cooled 6 melts of about 100 atoms (starting temperature 4100 to 4500 K) at 91 to 300 K/ps, with its pressure corrected to DFT's, to 45% of their starting temperature, and then to 300 K in a few ps. r²SCAN+rVV10 then relaxed each glass's atoms and volume at 0 K. Springs kept the hot anions from pairing. So fast a quench leaves more disorder than a real glass has, and the composition may really crystallise or unmix. VASP then calculated the cells in r²SCAN+rVV10 at one k-point, without spin. A cell counts as relaxed if no force is over 0.15 eV/Å. A learned potential proposes how the ions follow a strain or a field, and directions in which it slides are pinned. That can leave one cell's modulus a fifth too high. The moduli are Voigt's averages, an upper bound. Neighbours are counted within 1.32 times the cation's usual distance to its three nearest anions, and their means are over the cations. The mean bond length averages each kind of bond's median. The formation energy is from the elements' crystals and molecules, whose runs had their own cutoff and k-meshes, with no correction. The electrons' responses are plain r²SCAN's. The spectrum is of independent electrons on a finer mesh, with the empty bands raised by HSE06's shift. Tauc's line is fitted where α is 30,000 to 200,000 per cm, and no gap is given where it ends well below the cells' lowest transitions. The index is at 633 nm, from ε∞ in a finite field, with that spectrum's dispersion.", "check_against_measurements": {"summary": "Against measurements on dense films and bulk glasses of oxides and oxynitrides, this method's mean error, and its root-mean-square error in a change, were: density 1% low and 5% (45 cases); Young's modulus 18% low and 21% (29 cases); index 1% high and 3% (34 cases); dielectric constant κ 3% low and 37% (76 cases); Tauc gap 13% low and 23% (31 cases, and 1 with no value). Over amorphous materials of all sorts, they were 1% high and 2% for 50 bond lengths, and 1% high and 13% for 53 coordination numbers. No formation energy or thermal conductivity was compared.", "properties": {"density": {"bar": "met", "least_change_taken_as_resolved": "12%"}, "Young's modulus": {"bar": "missed, with an error in a change of 21% (23% among films), against a bar of 11% and 64% for predicting no change", "least_change_taken_as_resolved": "26%"}, "refractive index": {"bar": "missed, with an error in a change of 4.1% among films, against a bar of 3.5% and 19% for predicting no change", "least_change_taken_as_resolved": "7%"}, "dielectric constant κ": {"bar": "missed, with an error in a change of 37% (45% among films), against a bar of 15% and 90% for predicting no change", "least_change_taken_as_resolved": "57%"}, "Tauc gap": {"bar": "missed, with an error in a change of 23%, against a bar of 9% and 39% for predicting no change", "least_change_taken_as_resolved": "26%"}, "mean bond length": {"bar": "missed, with an error in a change of 2.7% among films, against a bar of 2% and 22% for predicting no change", "least_change_taken_as_resolved": "4%"}, "mean coordination number": {"bar": "missed, with an error in a change of 13% (15% among films), against a bar of 10% and 69% for predicting no change", "least_change_taken_as_resolved": "17%"}}}, "density_g_per_cm3": {"mean": 6.844, "standard_error": 0.062, "cells": 6}, "youngs_modulus_gpa": {"mean": 151.483, "standard_error": 6.647, "cells": 6}, "refractive_index": {"mean": 2.353, "standard_error": 0.012, "cells": 4}, "static_dielectric_constant": {"mean": 24.384, "standard_error": 1.769, "cells": 4}, "tauc_gap_ev": {"mean": 3.564, "standard_error": 0.022, "cells": 4}, "mean_coordination": {"mean": 5.974, "standard_error": 0.062, "cells": 6}, "mean_bond_length_angstrom": {"mean": 2.135, "standard_error": 0.004, "cells": 6}, "formation_energy_ev_per_atom": {"mean": -3.124, "standard_error": 0.011, "cells": 6}, "reuss_lower_bound_on_youngs_modulus_gpa": 121.345, "neighbours": {"Hf": {"N": {"number": 2.043, "median_distance_angstrom": 2.123}, "O": {"number": 3.989, "median_distance_angstrom": 2.124}}, "N": {"Hf": {"number": 1.757, "median_distance_angstrom": 2.123}, "Sc": {"number": 1.14, "median_distance_angstrom": 2.179}, "Zr": {"number": 1.234, "median_distance_angstrom": 2.153}}, "O": {"Hf": {"number": 1.401, "median_distance_angstrom": 2.124}, "Sc": {"number": 1.282, "median_distance_angstrom": 2.119}, "Zr": {"number": 0.897, "median_distance_angstrom": 2.15}}, "Sc": {"N": {"number": 1.544, "median_distance_angstrom": 2.179}, "O": {"number": 4.253, "median_distance_angstrom": 2.119}}, "Zr": {"N": {"number": 2.2, "median_distance_angstrom": 2.153}, "O": {"number": 3.917, "median_distance_angstrom": 2.15}}}, "spectrum": {"note": "Near and below the gap it includes the defect states that so fast a quench leaves.", "photon_energy_ev": [2.6, 3.1, 3.6, 4.1, 4.6, 5.1, 5.6, 6.1, 6.6], "epsilon_2": [0.0, 0.0, 0.082, 0.545, 1.849, 3.013, 4.068, 4.943, 5.397]}, "notes_on_the_results": {"remarks": ["1 of the 6 melts showed Bragg peaks at first, and ended amorphous only when cooled again, faster.", "HSE06's highest filled and lowest empty levels at Γ, which may be a defect's, lie 3.48, 3.40, 3.65, 3.61 eV apart in the cells. It puts the six levels on each side of the gap 0.88 eV further apart, on average, than r²SCAN does.", "Tauc's line is fitted to the cells' mean r²SCAN spectrum of independent electrons, raised by that much, where α is 30,000 to 200,000 cm⁻¹. α first reaches 10,000 cm⁻¹ at 3.80 eV and 100,000 cm⁻¹ at 4.40 eV.", "The cells' own indices are 2.360, 2.375, 2.359, 2.317, and those cells' mean density is 6.823 g/cm³."]}, "run_times": ["melt and quench on the learned potential PET-MAD-S 1.6 (with VASP's single points, to correct its pressure), 6 runs (99 to 101 atoms): 5,315 to 9,520 s each on 4 vCPUs (AMD EPYC).", "r²SCAN+rVV10 relaxation in VASP, 6 runs (99 to 101 atoms): 448 to 2,794 s each on 16 vCPUs (AMD EPYC).", "r²SCAN response to a field in VASP, 4 runs (99 to 101 atoms): 2,575 to 3,652 s each on 16 vCPUs (AMD EPYC).", "r²SCAN+rVV10 force constants in VASP, 4 runs (99 to 101 atoms): 608 to 1,091 s each on 16 vCPUs (AMD EPYC).", "r²SCAN+rVV10 elastic constants in VASP, 6 runs (99 to 101 atoms): 1,417 to 2,772 s each on 16 vCPUs (AMD EPYC).", "HSE06 levels in VASP, 4 runs (99 to 101 atoms): 332 to 543 s each on 16 vCPUs (AMD EPYC).", "r²SCAN optical spectrum in VASP, 4 runs (99 to 101 atoms): 986 to 1,658 s each on 16 vCPUs (AMD EPYC)."]}